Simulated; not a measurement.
{"formula": "Ba5NiAg", "space_group": "C2/c", "property": "Bader charges", "method": {"name": "r²SCAN, with Bader's analysis of the density", "program": "our DFT code", "known_error": "In our tests on over 100 crystals, our DFT code's and VASP's mean charges of an element differed by 0.01 e in the median, and by about 0.3 e at most, in perchlorates, where our DFT code's match a calculation with all the electrons."}, "notes": ["Sites are numbered by element in the order of the structure's list, and are given only where an element's atoms differ by 0.05 e or more.", "A Bader charge is not an oxidation state: in a salt it's usually smaller, and in an alloy it also counts how the atoms share the space.", "Our own script averages the atoms' charges, and gives any maximum of the density on a bond between two like atoms of a non-metal or metalloid to those atoms."], "caution": "Some of these results are doubtful; see the notes after them.", "values": {"mean_charges_e": null}, "structure": {"cell": {"a": 13.81, "b": 9.741, "c": 11.401, "beta": 113.06}, "sites": [["Ba", "4e", 0, 0.0861, 0.25], ["Ba", "8f", 0.0517, 0.3025, 0.9672], ["Ba", "8f", 0.2386, 0.0723, 0.6399], ["Ni", "4a", 0, 0, 0], ["Ag", "4e", 0, 0.43, 0.25]], "relaxed_in": "r²SCAN", "starting_structure": "a calculated one from the Alexandria database"}, "ground_state": {"method": "r²SCAN", "program": "our DFT code", "energy_above_hull_meV_per_atom": 75, "magnetic_order": "ferromagnetic", "kind_of_order_is_decided_in_this_method": false}, "notes_on_the_results": {"notes": ["A run for this analysis departs from the ground state's: a moment differs by 0.32 μB. So one of the two isn't converged, or they are in different states. For that reason its figures, which follow, don't count as the crystal's values.", "Bader charges, in e, as each element's mean: Ba +0.70, Ni −1.81 and Ag −1.71.", "Where an element's atoms differ, their charges by site are: Ba1 +0.69, Ba2 +0.76 and Ba3 +0.66.", "The atoms' regions have mean volumes, in Å³, of: Ba 50.2, Ni 44.6 and Ag 57.3.", "The remaining notes are on the crystal's structure and ground state.", "The magnetic order is undecided, since no order with opposed spins was tried. DFT often gives a metal weak moments that the real one lacks, so this one's may not be real."]}, "run_times": {"this_property": ["Our DFT code, r²SCAN single point with Bader charges (14 atoms, 144 k-points, spin-polarised): 9.0 min on 16 vCPUs (Intel Xeon)."]}}